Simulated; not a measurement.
{"material": "amorphous Hf₅₀Ba₂₄Si₁₈La₈ oxynitride with 42% N", "nominal_atomic_percent": {"Ba": 9.91, "Hf": 20.65, "La": 3.3, "N": 24.66, "O": 34.05, "Si": 7.43}, "how_its_cells_were_made": "The learned potential PET-MAD-S 1.6 cooled 6 melts of about 100 atoms (starting temperature 4300 to 4500 K) at 95 to 99 K/ps, with its pressure corrected to DFT's, to 45% of their starting temperature, and then to 300 K in a few ps. VASP, in r²SCAN+rVV10 without spin, then relaxed each glass's atoms and volume at 0 K. Springs kept the hot anions from pairing. So fast a quench leaves more disorder than a real glass has, and the composition may really crystallise or unmix.", "cell": "Number 6 of 6. One cell's values scatter about the glass's.", "atoms_in_the_cell": {"Ba": 9, "Hf": 20, "La": 4, "N": 24, "O": 33, "Si": 7}, "structure": {"method": "A learned potential's quench, last relaxed in r²SCAN+rVV10 by our DFT code.", "cubic_cell_side_angstrom": 11.404, "positions_angstrom": {"Ba": [[6.4, 0.46, 5.32], [1.31, 9.15, 6.14], [0.9, 2.52, 1.6], [7.93, 3.63, 7.61], [5.92, 0.87, 8.86], [10.75, 11.23, 11.27], [8.48, 3.93, 3.16], [3.88, 8.19, 8.91], [6.17, 9.19, 0.6]], "Hf": [[6.46, 5.07, 10.96], [0.43, 2.81, 8.6], [9.05, 9.07, 5.03], [7.11, 6.95, 3.25], [4.02, 5.68, 2.34], [5.23, 3.94, 4.93], [3.77, 0.43, 0.16], [1.01, 5.31, 3.7], [0.1, 8.28, 9.64], [3.48, 0.79, 3.19], [8.89, 10.56, 7.83], [4.09, 9.15, 3.59], [9.73, 6.75, 0.92], [9.53, 3.12, 11.04], [1.11, 5.79, 7.96], [2.46, 9.17, 1.06], [9.78, 6.3, 6.18], [7.37, 1.3, 0.61], [11.28, 8.37, 2.83], [4.2, 4.06, 8.09]], "La": [[7.8, 7.76, 8.93], [10.12, 0.89, 5.18], [2.61, 1.53, 6.24], [1.53, 5.9, 0.26]], "N": [[5.78, 5.39, 3.5], [0.53, 8.41, 0.45], [3.48, 7.56, 1.85], [10.57, 4.97, 0.14], [1.73, 9.32, 3.27], [3.72, 2.02, 1.56], [10.79, 4.68, 8.65], [0.03, 3.57, 3.87], [1.67, 6.86, 9.57], [2.15, 3.87, 8.24], [9.14, 8.52, 2.42], [8.34, 4.69, 10.12], [8.54, 0.92, 6.98], [4.68, 5.28, 6.49], [6.4, 3.1, 0.77], [9.77, 7.14, 10.24], [11.19, 2.26, 10.41], [4.11, 10.55, 2.03], [11.27, 6.38, 2.4], [4.36, 4.8, 0.52], [8.38, 10.74, 4.05], [1.54, 0.71, 4.06], [9.45, 4.39, 5.63], [10.76, 10.65, 2.77]], "O": [[8.31, 10.91, 1.27], [6.15, 7.02, 10.41], [3.0, 5.69, 4.42], [7.27, 10.09, 9.0], [2.16, 0.42, 10.29], [3.66, 9.7, 10.94], [6.01, 8.54, 3.17], [9.19, 2.19, 1.38], [1.66, 11.28, 1.47], [1.03, 0.79, 7.96], [11.12, 7.36, 7.63], [3.41, 11.24, 7.89], [4.72, 2.51, 7.05], [0.47, 5.31, 5.84], [4.06, 10.83, 4.75], [6.89, 3.01, 5.01], [2.54, 6.85, 6.87], [8.02, 9.08, 6.7], [4.11, 2.32, 4.43], [5.8, 0.22, 11.33], [8.19, 1.63, 10.3], [10.31, 10.25, 6.16], [2.2, 4.67, 2.24], [4.27, 2.26, 10.51], [8.37, 6.21, 7.48], [10.82, 7.93, 4.81], [10.18, 9.83, 9.23], [5.74, 4.36, 9.26], [0.08, 2.64, 6.46], [7.84, 6.15, 1.49], [4.15, 7.91, 5.27], [8.32, 7.03, 4.8], [1.52, 9.66, 8.82]], "Si": [[9.07, 10.26, 2.56], [1.01, 10.9, 3.0], [4.66, 3.08, 0.53], [2.05, 11.21, 8.81], [9.89, 5.43, 9.92], [11.02, 3.88, 5.48], [3.67, 6.44, 5.76]]}}, "density": {"method": "The volume that VASP's r²SCAN+rVV10 gave after the learned potential's quench.", "known_error": "It was 4% from the measured density (root mean square) in 45 oxide glasses and dense films.", "g_per_cm3": 7.19}, "thermal_conductivity": {"method": "Calculated by the harmonic theory of Allen and Feldman, in r²SCAN+rVV10 without spin, by our plane-wave PAW DFT code. That relaxed the cell's atoms again at its volume, to 0.003 eV/Å, and found its force constants by perturbation theory, at 500 eV and Γ. They were interpolated to 4×4×4 wavevectors, with the long-ranged forces of the Born charges. A mode's diffusivity sums its couplings to the others by the heat flux, and we gave that sum's delta function a Gaussian's standard deviation of 1.1 meV, which is four spacings of the lower half of the modes. The modes have Bose–Einstein statistics, and the structure is frozen at every temperature. Anharmonicity, the long free paths of sound waves, any electrons' heat and a film's interfaces are left out.", "known_error": "It usually reads low, and it failed its check on films. For about 55 bulk oxide glasses at room temperature, it gave a median 0.8 of the measured value, and 0.65 to 1.1 for eight in ten. About a quarter of those were measured as diffusivities, which we multiplied by our own heat capacities. For 19 oxide and nitride films the median was 0.8 too, but that range was 0.5 to 1.6, and it predicted the changes between one laboratory's films no better than assuming none. In–Zn and In–Ga–Zn oxides read 0.45 to 0.75, and no oxide of Hf or Zr could be checked. Other temperatures are nearly unchecked, and the cold values can be much lower still, as Si₃N₄'s was at 100 K.", "cautions": ["Some of these results are doubtful; see the notes after them."], "at_300_k_w_per_m_k": 0.596, "along_x_y_and_z_at_300_k_w_per_m_k": [0.582, 0.614, 0.592], "by_temperature_w_per_m_k": {"100 K": 0.342, "150 K": 0.436, "200 K": 0.506, "250 K": 0.558, "300 K": 0.596, "400 K": 0.645, "500 K": 0.673, "600 K": 0.69}, "notes_on_the_results": {"cautions": ["In this cell, some interpolated modes away from Γ are imaginary, and are left out."]}}, "dielectric_response": {"method": "Perturbation theory in r²SCAN+rVV10 by our DFT code, on a shifted 2×2×2 mesh, with the ions' part from the harmonic modes at Γ. One soft mode can dominate that part in a cell.", "known_error": "These weren't themselves checked against measurements. In 356 oxide cells both constants were a median 2% above those of a method in VASP, whose static constant erred by about 25% against measured oxides. That one was 1.6 to 1.8 times too high for five of nine films with much La or Zr, and only 0.4 to 0.6 of the four highest measured constants, those of Nb₂O₅, SrTa₂O₆, LaLuO₃ and a bismuth borate.", "electronic_dielectric_constant": 4.69, "static_dielectric_constant": 20.3, "mean_born_charges_e": {"Ba": 2.82, "Hf": 4.4, "La": 4.04, "N": -2.93, "O": -2.45, "Si": 3.11}}, "run_times": ["r²SCAN+rVV10 relaxation, perturbation theory with a field and Allen–Feldman sums in our DFT code (97 atoms): 807 s on 16 vCPUs (AMD EPYC)."]}